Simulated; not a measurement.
{"formula": "CoS", "space_group": "C2/m", "property": "lattice thermal conductivity", "of": {"temperature_K": 300}, "method": {"name": "the phonons' Boltzmann equation with three-phonon, four-phonon and isotope scattering but none by electrons or spins, and wave-like tunnelling between branches, on forces from r²SCAN+rVV10", "program": "The DFT code, phono3py 4.13 and FourPhonon 1.3, with our own scripts for the force constants", "known_error": "In our test on six metals, against the lattice's part in published calculations that have the electrons' scattering, three came within 15% and three were about 2 to 4 times too high, and four carbides and nitrides that we checked for their high values were 4 to 9 times too high."}, "notes": ["The conductivity is a mean over directions, for the perfect lattice as it is at 0 K, whether or not that survives to this temperature.", "The force constants were fitted to the forces in 128 randomly displaced supercells, without the long-range forces of Born charges, which need a gap.", "Across weak bonds the value is the least sure: in three layered crystals, other random supercells moved it by 11 to 24%, and the ratio of the best direction to the worst by up to 37%.", "The forces are those of the antiferromagnetic state that was calculated, at 0 K. Heat that the spins carry is left out, and so is their scattering of phonons. That scattering would lower the lattice's part, above all where the spins are disordered.", "The strongest bonds set the cubic forces' share, which says little of a loosely held atom.", "The carriers' medians are weighted by the heat that each mode carries, and that of the free path needn't be the product of the other two. These medians follow whichever modes still carry the heat, so more scattering can raise them.", "The carriers' speed along a direction is only its part that way, and the figures that name no direction are of the mean.", "Branches are counted from the lowest at each wavevector.", "The phonons' mesh has 3,366 wavevectors, and a listed mode's share of the heat is that of all its equivalent wavevectors together. The modes nearest Γ also stand for the longer waves that the mesh misses, so their shares, and those of the lowest frequencies, depend on the mesh.", "Tunnelling between branches is in the conductivity, and is left out of the shares of the heat and of the medians.", "The grains' walls are taken to scatter every phonon. The values by axis within one grain include tunnelling.", "The heat capacity and the diffusivity too are the vibrations' alone.", "The supercells' electrons are smeared by 0.2 eV, which weakens any anomaly that comes from the Fermi surface.", "Wavevectors q are in the reciprocal axes of the conventional cell.", "The remaining notes are on the crystal's structure and ground state.", "Without a U, r²SCAN+rVV10 can turn an insulating sulfide or selenide with moments into a metal, as r²SCAN did GaV₄S₈ in our tests, though most such metals had no gap in HSE06 either.", "r²SCAN+rVV10 can give a metal moments that are too large, or that the real one lacks, and can choose the wrong order."], "caution": "The crystal's structure or ground state is in some doubt; see the notes after the results.", "structure": {"cell": {"a": 6.372, "b": 3.527, "c": 6.287, "beta": 110.2}, "sites": [["Co", "4i", 0.1185, 0, 0.3716], ["S", "4i", 0.246, 0, 0.7457]], "relaxed_in": "r²SCAN+rVV10", "starting_structure": "a calculated one from the Alexandria database"}, "values": {"conductivity_W_per_m_K": 7.7, "conductivity_by_axis_W_per_m_K": {"a": 8.4, "b": 13, "c": 2.7}, "principal_conductivities_W_per_m_K": [1.7, 8.4, 13], "isotopically_pure_conductivity_W_per_m_K": 7.7, "conductivity_in_100_nm_grains_W_per_m_K": 5.4, "conductivity_by_axis_within_one_100_nm_grain_W_per_m_K": {"a": 6.2, "b": 9.1, "c": 1.6}, "frequency_below_which_heat_is_carried_in_100_nm_grains_cm-1": {"50%": 69, "90%": 129}, "percent_of_heat_by_the_lowest_three_branches_in_100_nm_grains": 92, "lattice_thermal_diffusivity_mm2_per_s": 3.5, "isochoric_heat_capacity_MJ_per_m3_K": 2.22, "heat_carriers": {"median_free_path_nm": 30, "median_speed_km_per_s": 2.7, "median_lifetime_ps": 9.2, "percent_of_heat_capacity_that_carries_half_the_heat": 2.3}, "heat_carriers_along_the_best_direction": {"median_speed_km_per_s": 2.4, "median_lifetime_ps": 8.7, "percent_of_heat_capacity_that_carries_half_the_heat": 1.4}, "heat_carriers_along_the_worst_direction": {"median_speed_km_per_s": 1.8, "median_lifetime_ps": 31, "percent_of_heat_capacity_that_carries_half_the_heat": 0.12}, "frequency_below_which_heat_is_carried_cm-1": {"50%": 58, "90%": 118}, "percent_of_heat_by_frequency_cm-1": {"0 to 20": 6, "20 to 40": 28, "40 to 60": 20, "60 to 80": 15, "80 to 100": 13, "100 to 120": 9, "120 to 140": 3, "140 to 160": 2, "over 160": 5}, "percent_of_heat_by_branch": {"1": 19, "2": 35, "3": 39, "4": 1, "5": 2, "6": 1, "7 to 12": 2}, "modes_that_carry_the_most_heat": [{"branch": 3, "at": "q = (0, 1/17, 1/11)", "equivalent_wavevectors": 4, "frequency_cm-1": 30, "speed_km_per_s": 4.8, "lifetime_ps": 64, "percent_of_heat": 2.6}, {"branch": 3, "at": "q = (0, 1/17, 0)", "equivalent_wavevectors": 2, "frequency_cm-1": 29, "speed_km_per_s": 5.1, "lifetime_ps": 69, "percent_of_heat": 1.9}, {"branch": 3, "at": "q = (1/9, 1/17, 0)", "equivalent_wavevectors": 4, "frequency_cm-1": 35, "speed_km_per_s": 4.5, "lifetime_ps": 34, "percent_of_heat": 1.3}, {"branch": 3, "at": "q = (0, 0, 1/11)", "equivalent_wavevectors": 2, "frequency_cm-1": 16, "speed_km_per_s": 3.1, "lifetime_ps": 140, "percent_of_heat": 1.2}, {"branch": 3, "at": "q = (1/9, 1/17, −1/11)", "equivalent_wavevectors": 4, "frequency_cm-1": 36, "speed_km_per_s": 4.5, "lifetime_ps": 33, "percent_of_heat": 1.2}, {"branch": 3, "at": "q = (1/9, 0, −1/11)", "equivalent_wavevectors": 2, "frequency_cm-1": 25, "speed_km_per_s": 4.1, "lifetime_ps": 62, "percent_of_heat": 1.1}, {"branch": 3, "at": "q = (1/9, 0, 0)", "equivalent_wavevectors": 2, "frequency_cm-1": 23, "speed_km_per_s": 4.1, "lifetime_ps": 47, "percent_of_heat": 0.9}, {"branch": 3, "at": "q = (1/9, 1/17, 1/11)", "equivalent_wavevectors": 4, "frequency_cm-1": 36, "speed_km_per_s": 4.3, "lifetime_ps": 32, "percent_of_heat": 0.9}], "heat_capacity_weighted_anharmonic_linewidth_percent_of_frequency": 1.8, "cubic_forces_at_classical_thermal_displacements_percent_of_harmonic": 23, "four_phonon_percent_of_heat_carrying_phonons_scattering": 7, "tunnelling_percent_of_conductivity": 1}, "ground_state": {"method": "r²SCAN+rVV10", "program": "dft", "energy_above_hull_meV_per_atom": 145, "magnetic_order": "antiferromagnetic"}, "notes_on_the_results": {"notes": ["The direction of the lowest principal value lies 3° from the normal to a and b.", "In r²SCAN+rVV10 the crystal has no gap, or one of under 0.1 eV. Heat that electrons carry, which is most of a good metal's, is left out, and so is their scattering of phonons. In our test, InAs, InSb and black phosphorus, whose calculated gaps are under 0.1 eV, came within 13% of their measured conductivities. Cu, TiC and θ-TaN came within 15% of the lattice's part in published calculations that have that scattering, but W was 4 times as high. Al was about 2 to 3.5 times as high as published even without it. TiN, HfN, TaC and NbC, which were checked for their high values, were 4 to 9 times as high as published lattice parts.", "The conductivity would be 9% higher without four-phonon scattering, and 14% lower in the relaxation-time approximation.", "Our own correction for the longest sound waves, which phono3py's mesh samples poorly, gives 6% of the conductivity.", "By the fitted force constants, the lowest optical mode at Γ is 128 cm⁻¹, moving the atoms mostly along b, with 69% of its kinetic energy on Co and 31% on S; and the lowest mode of the waves that double the cell, at q = (0, 0, 1/2), is 20 cm⁻¹, moving the atoms mostly along a, with 66% of its kinetic energy on Co and 34% on S. Under 40 cm⁻¹ the fit can be off by tens of cm⁻¹, and can hide a weak instability. A mode can be low because its atoms are heavy, so these shares needn't show which atom is held most loosely.", "A separate calculation of its harmonic spectrum, by frozen waves, found no imaginary mode at its own wavevectors.", "The remaining notes are on the crystal's structure and ground state.", "The crystal's relaxation began in space group R-3m with 4 atoms in the primitive cell, and didn't keep that symmetry.", "The crystal lies 145 meV per atom above another structure of this formula, one from our own calculations in space group F-43m."]}, "run_times": {"this_property": ["Drawing of randomly displaced supercells: 1 s on 4 vCPUs (AMD EPYC).", "r²SCAN+rVV10 single point, 144 runs (spin-polarised): from 18 s (24 atoms, 42 k-points) to 3.6 min (40 atoms, 32 k-points) on 16 vCPUs, summing to 3.6 h.", "phono3py and FourPhonon, phonon Boltzmann transport with three-phonon scattering and randomly sampled four-phonon processes, after a fit of force constants to given forces (4 atoms, 3,366 three-phonon q-points): 5.5 min on 16 vCPUs (Intel Xeon).", "Together these used 59 vCPU-hours."]}}